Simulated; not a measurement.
{"formula": "Mg2PdSn2", "space_group": "C2/m", "property": "Mössbauer parameters", "of": {"nucleus": "119Sn"}, "method": {"name": "r²SCAN", "program": "dft", "known_error": "In our tests its isomer shifts missed 27 measured ones by 0.12 mm/s on average, and its splittings were typically a quarter off, and too large for tin(II)."}, "notes": ["The parameters are for atoms at rest. Velocities are for the γ ray of 23.87 keV. The splitting has the sign of eQVzz, for the excited level's tabulated quadrupole moment Q of −132 mb (Stone, IAEA, INDC(NDS)-0833, 2021). A site's number counts its element's sites in the structure's order.", "The isomer shift is against CaSnO₃ or SnO₂, from the density at the nucleus by a straight line that is fitted to the measured shifts of 27 sites. How well it ranks similar crystals hasn't been tested.", "Spin–orbit coupling is left out, which can move the gradients at and beside Sn. In our tests it moved some heavy elements' by next to nothing, and Bi's in Bi₂Se₃ by over half.", "Where the asymmetry is near 1, the signs and Vzz's axis say little.", "The remaining notes are on the crystal's structure and ground state.", "r²SCAN puts grey tin, the reference for Sn, about 0.1 eV per atom too far below white tin, the metal (against the real difference in Mehl et al., arXiv:2010.07168). So a metal's formation energy can be about 0.1 eV too high for each Sn atom, as our fit to measured intermetallics also finds, with a wide scatter. That changes its energy above the hull only where elemental Sn is a competing phase."], "caution": "The crystal's structure or ground state is in some doubt; see the notes after the results.", "structure": {"cell": {"a": 9.928, "b": 4.199, "c": 10.651, "beta": 98.69}, "sites": [["Mg", "4i", 0.0918, 0, 0.1909], ["Mg", "4i", 0.4059, 0, 0.3432], ["Pd", "4i", 0.1938, 0, 0.8105], ["Sn", "4i", 0.3019, 0, 0.593], ["Sn", "4i", 0.3659, 0, 0.0435]], "relaxed_in": "r²SCAN", "starting_structure": "a calculated one from the Alexandria database"}, "values": {"sites": {"Sn1": {"isomer_shift_mm_per_s": 1.91, "quadrupole_splitting_mm_per_s": 1.26, "Vzz_1e21_V_per_m2": -14.9, "asymmetry": 0.36, "Vzz_axis": "at 29° to its shortest bond (to Pd)"}, "Sn2": {"isomer_shift_mm_per_s": 1.92, "quadrupole_splitting_mm_per_s": -1.13, "Vzz_1e21_V_per_m2": 12.3, "asymmetry": 0.81, "Vzz_axis": "at 75° to its shortest bond (to Pd)"}}, "mean_isomer_shift_mm_per_s": 1.91}, "ground_state": {"method": "r²SCAN", "program": "dft", "energy_above_hull_meV_per_atom": 31, "magnetic_order": "none"}, "notes_on_the_results": {"notes": ["By Löwdin's projections, Sn1's valence shell holds 1.57 s and 3.48 p electrons, of which the p orbital along the axis of Vzz holds 1.38 electrons, and the two across it 1.05 each on average; Sn2's valence shell holds 1.53 s and 3.17 p electrons, of which the p orbital along the axis of Vzz holds 0.89 electrons, and the two across it 1.14 each on average. These counts move charge from anions to cations, so they compare only between sites with like neighbours, and to about 0.03 electron. In our tests such counts followed large changes of a gradient, but not always those of about 10%. In a few test crystals an s electron was worth about +3.6 mm/s of shift, and a p electron −0.4.", "The remaining notes are on the crystal's structure and ground state.", "The crystal's relaxation began in space group P-1 with 10 atoms in the primitive cell, and ended within 0.03 Å of the higher symmetry of space group C2/m.", "Another structure of this formula, one built by analogy with a form of Li₂PdSn₂, in space group I4_1/amd, lies 11 meV per atom below the crystal."]}, "run_times": {"this_property": ["r²SCAN single point with electric field gradients, 2 runs (10 atoms): 73 s (900 k-points) and 90 s (1,920 k-points) on 16 vCPUs (Intel Xeon).", "r²SCAN single point (10 atoms, 432 k-points): 39 s on 16 vCPUs (Intel Xeon).", "Together these used 54 vCPU-minutes."]}}